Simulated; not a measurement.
{"reaction": "CoCp(C2Me2)(CO) → CoCp(C2Me2) + CO", "what": "Loss of CO from (2-butyne)(carbonyl)(cyclopentadienyl)cobalt as a neutral molecule, in the gas", "ligands": {"Cp": "cyclopentadienyl", "C2Me2": "2-butyne", "CO": "carbonyl"}, "about": "Each species is calculated as one uncharged molecule in vacuum, in its lowest form found, whatever its form in a real solid, liquid or vapour. Molecules are chosen to fill series, and some have never been made.", "series": ["Loss of CO from MCp(C2Me2)(CO) as a neutral molecule, in the gas", "Loss of CO from CoCp(CO)Z (Z neutral) as a neutral molecule, in the gas"], "method": {"program": "The DFT code, in Gaussian basis sets, with all electrons and scalar relativity (X2C).", "structures": "Shapes, conformers and spins were searched with the learned potential OrbMol-v2. The lowest few of each spin were then relaxed in PBE0-D3(BJ), which also gave the harmonic vibrations. That used x2c-TZVPPall on C and H, and the energies' basis on other atoms.", "energies": "Single points on those structures, each with a search for lower electronic states, in x2c-TZVPPall (quadruple zeta from K on) with added diffuse functions, and with no counterpoise correction. Open shells are unrestricted, and so is a singlet where that lowers it. Each species has the spin that is lowest in ωB97M-V, which is the main method. ωB97M(2) is a double hybrid. Its second-order term can fail badly for a partly filled d shell, above all in the first row.", "CCSD(T)": "On restricted Hartree–Fock orbitals, in x2c-TZVPPall, plus MP2's change on going to x2c-QZVPPall with added diffuse functions. Hf to Hg instead have cc-pwCVTZ-PP and cc-pwCVQZ-PP, with core potentials. The valence is correlated, with any shells just under it, and the rest is frozen. It isn't extrapolated to a complete basis.", "thermal_terms": "An ideal gas at 1 bar, of rigid rotors with PBE0-D3(BJ)'s unscaled harmonic vibrations. The entropy of modes under about 100 cm⁻¹ is damped by Grimme's formula. Only one conformer counts, so entropies and free energies of floppy molecules are rough. All the methods share these terms, and the spin–orbit shift.", "charges_and_bond_orders": "Intrinsic charges and spin populations come from the DFT code's own form of intrinsic atomic orbitals, and bond orders are Wiberg–Mayer indices in similar orbitals.", "spin_orbit_coupling": "Only degenerate radicals' first-order lowering is counted, from their PBE0 orbitals, or for a free atom from the DFT code's built-in PBE atom."}, "check_against_measurements": "On 25 measured binding enthalpies of neutral ligands (mostly CO on transition metals, and amines and ethers on group 13), ωB97M-V is off by a mean of 13 kJ/mol (12%), and misses the marks that were set beforehand. Its changes between like molecules are 52% off, and 23 of the 27 clear ones have the right sign. The other methods' mean errors are PBE0-D3(BJ) 14% (a miss), r²SCAN-D4 17% (a miss), ωB97M(2) 27% (a miss), CCSD(T) 9.9% on 18. CCSD(T)'s leaves out 2 cases with a free Cu atom or opposed spins, withheld by a rule made after this check showed that such values can be far off.", "check_of_the_search": "Of 139 random reactions that were searched again, with 2.5 times the effort and other random starts, 0 of 263 species and 2 of 32 saddles came out over 4 kJ/mol lower. The largest fall in a barrier was 41 kJ/mol (13%). The reaction enthalpies moved by a mean of 0.1 kJ/mol (0.04%). That leaves out 1 whose repeat hadn't ended.", "doubts": ["Some of these results are doubtful; see the notes after them."], "products_less_reactants": {"enthalpy_at_298_K_kJ_per_mol": {"ωB97M-V": 58.4, "PBE0-D3(BJ)": 83.3, "r²SCAN-D4": 144.4, "ωB97M(2)": 255.2, "CCSD(T)": 122.1}, "agreement": "The 5 values agree on its sign. They span 197 kJ/mol, or 337% of ωB97M-V's.", "its_parts_kJ_per_mol": {"ωB97M-V electronic energy": 64.4, "spin–orbit shift": 0.0, "PBE0-D3(BJ) zero-point energy": -10.0, "heating to 298 K": 4.0}, "PBE0-D3(BJ)_entropy_at_298_K_J_per_mol_K": 178, "ωB97M-V_Gibbs_energy_at_1_bar_kJ_per_mol": {"298 K": 5, "500 K": -30, "700 K": -65}, "D3(BJ)_dispersion's_part_of_PBE0's_value_kJ_per_mol": 14.2}, "the_broken_bond_in_PBE0-D3(BJ)": {"ligand": "CO", "distances_Å": {"Co–C": 1.717}, "bond_order": 0.99, "relaxed_force_constant_N_per_m": 333, "ligand's_intrinsic_charge_e": -0.13, "ligand's_Bader_charge_e": -0.2, "electronic_energy_to_part_the_unrelaxed_fragments_kJ_per_mol": 148, "their_relaxation_afterwards_kJ_per_mol": {"the rest": -56, "the ligand": -3}}, "repeat_with_ωB97M-V's_structures": {"reaction": {"enthalpy_at_298_K_kJ_per_mol": {"ωB97M-V": 56.8, "PBE0-D3(BJ)": 81.0, "r²SCAN-D4": 139.9, "ωB97M(2)": 248.8}, "change_from_the_first_kJ_per_mol": {"ωB97M-V electronic energy": 0.5, "zero-point energy": -2.6}}}, "ceilings_on_the_rate": {"method": "A rough ceiling, as no path was searched: the equilibrium constant, times the rate at which the two products would rejoin if every collision of hard spheres 5 Å across did so, and at most kT/h. A barrier to rejoining, a change of spin or the need to line up makes the real rate lower, perhaps by powers of ten. It's the forward rate alone, in the high-pressure limit, so a small molecule at a reactor's pressure can be far slower, and a surface far faster. The rates aren't checked against measurements, and an error of 10 kJ/mol changes one 8-fold at 300 °C. The methods share their entropies, whose error can be tenfold too, and isn't in the spread.", "200 °C": {"log10_of_the_rate_per_s": {"ωB97M-V": 12.7, "PBE0-D3(BJ)": 10.0, "r²SCAN-D4": 3.2, "ωB97M(2)": -9.0, "CCSD(T)": 5.7}, "spread_across_methods_in_powers_of_ten": 21.7, "in_ωB97M-V": {"set_by": "the products' parting", "ΔH_kJ_per_mol": 57, "log10_of_the_prefactor_of_exp(−ΔH/RT)_per_s": 19.0}}, "300 °C": {"log10_of_the_rate_per_s": {"ωB97M-V": 13.1, "PBE0-D3(BJ)": 11.5, "r²SCAN-D4": 5.9, "ωB97M(2)": -4.2, "CCSD(T)": 7.9}, "spread_across_methods_in_powers_of_ten": 17.3, "at the cap that kT/h sets": ["ωB97M-V"]}, "400 °C": {"log10_of_the_rate_per_s": {"ωB97M-V": 13.1, "PBE0-D3(BJ)": 12.5, "r²SCAN-D4": 7.8, "ωB97M(2)": -0.8, "CCSD(T)": 9.5}, "spread_across_methods_in_powers_of_ten": 13.9, "at the cap that kT/h sets": ["ωB97M-V"]}}, "species": [{"species": "CoCp(C2Me2)(CO)", "name": "(2-butyne)(carbonyl)(cyclopentadienyl)cobalt", "formula": "C10H11CoO", "spin": "singlet", "spins_tried": ["singlet", "triplet"], "starts_relaxed": {"by the learned potential": 66, "by DFT, until clearly higher": 4}, "in_PBE0-D3(BJ)": {"bonds_to_the_centre": [{"ligand": "Cp", "count": 1, "binds": "by 5 of its 5 possible donor atoms", "distances_Å": {"Co–C": [2.038, 2.087, 2.087, 2.101, 2.102]}, "sum_of_those_bonds'_orders": 1.08, "ligand's_intrinsic_charge_e": -0.44}, {"ligand": "C2Me2", "count": 1, "binds": "by 2 of its 2 possible donor atoms", "distances_Å": {"Co–C": [1.974, 1.975]}, "sum_of_those_bonds'_orders": 0.93, "ligand's_intrinsic_charge_e": -0.19}, {"ligand": "CO", "count": 1, "distances_Å": {"Co–C": 1.717}, "bond_order": 0.99, "relaxed_force_constant_N_per_m": 333, "ligand's_intrinsic_charge_e": -0.13}], "angles_degrees": {"C–Co–C2Me2": [91], "C–Co–Cp": [135], "C2Me2–Co–Cp": [134]}, "centre's_charge_e": {"intrinsic": 0.76, "Bader": 0.64}, "dipole_moment_D": 1.68, "highest_filled_level_eV": -5.77, "orbital_gap_eV": 5.29, "zero_point_energy_kJ_per_mol": 472.2, "entropy_at_298_K_J_per_mol_K": 465, "strongest_harmonic_infrared_bands_[cm⁻¹,km/mol]": [[824, 75], [1039, 85], [2071, 101], [2091, 814], [3034, 85]], "atoms_Å": "Co 0.000 0.000 0.000; C 1.400 1.306 0.832; C 0.559 0.819 1.854; C -0.781 1.187 1.549; C -0.781 1.907 0.336; C 0.566 1.954 -0.124; H 2.470 1.192 0.769; H 0.868 0.237 2.708; H -1.649 0.929 2.135; H -1.639 2.323 -0.165; H 0.902 2.417 -1.039; C -2.606 -1.770 0.152; C -1.164 -1.567 0.302; C 0.017 -1.891 0.570; C 1.097 -2.786 0.990; H -2.894 -2.782 0.450; H -3.169 -1.058 0.760; H -2.912 -1.617 -0.886; H 1.637 -2.376 1.846; H 0.707 -3.769 1.266; H 1.825 -2.918 0.186; C 0.248 -0.453 -1.638; O 0.403 -0.786 -2.722"}}, {"species": "CoCp(C2Me2)", "name": "(2-butyne)(cyclopentadienyl)cobalt", "formula": "C9H11Co", "spin": "triplet", "⟨S²⟩_in_ωB97M-V": 2.061, "spins_tried": ["singlet", "triplet"], "electronic_energies_of_other_low_spins_over_this_one_kJ_per_mol": {"broken-symmetry singlet (a mixture of spins, with ⟨S²⟩ = 0.42 in ωB97M-V)": {"ωB97M-V": 26.8, "PBE0-D3(BJ)": 23.5, "r²SCAN-D4": -4.8, "ωB97M(2)": -69.5}}, "starts_relaxed": {"by the learned potential": 98, "by DFT, until clearly higher": 3}, "in_PBE0-D3(BJ)": {"bonds_to_the_centre": [{"ligand": "Cp", "count": 1, "binds": "by 5 of its 5 possible donor atoms", "distances_Å": {"Co–C": [2.204, 2.208, 2.246, 2.251, 2.288]}, "sum_of_those_bonds'_orders": 0.65, "ligand's_intrinsic_charge_e": -0.68}, {"ligand": "C2Me2", "count": 1, "binds": "by 2 of its 2 possible donor atoms", "distances_Å": {"Co–C": [1.886, 1.886]}, "sum_of_those_bonds'_orders": 1.14, "ligand's_intrinsic_charge_e": -0.36}], "angles_degrees": {"C2Me2–Co–Cp": [179]}, "centre's_charge_e": {"intrinsic": 1.04, "Bader": 0.79}, "centre's_intrinsic_spin_population": 2.02, "dipole_moment_D": 1.75, "highest_filled_level_eV": -5.64, "orbital_gap_eV": 4.51, "zero_point_energy_kJ_per_mol": 448.7, "entropy_at_298_K_J_per_mol_K": 446, "strongest_harmonic_infrared_bands_[cm⁻¹,km/mol]": [[901, 81], [1044, 81], [1950, 65], [3038, 84], [3113, 39]], "atoms_Å": "Co 0.000 0.000 0.000; C -1.705 0.949 1.123; C -1.852 1.325 -0.231; C -2.008 0.148 -0.995; C -1.979 -0.963 -0.110; C -1.792 -0.466 1.202; H -1.560 1.623 1.954; H -1.816 2.332 -0.617; H -2.136 0.101 -2.066; H -2.095 -1.999 -0.386; H -1.739 -1.056 2.104; C 2.240 -0.907 -2.038; C 1.673 -0.381 -0.784; C 1.843 0.088 0.390; C 2.750 0.498 1.477; H 1.950 -0.282 -2.885; H 3.332 -0.947 -1.996; H 1.866 -1.913 -2.241; H 3.797 0.339 1.203; H 2.542 -0.066 2.388; H 2.612 1.554 1.716"}}, {"species": "CO", "name": "carbon monoxide", "formula": "CO", "smiles": "[C-]#[O+]", "spin": "singlet"}], "notes_on_the_results": {"doubts": ["ωB97M-V's reaction energy is 64 kJ/mol below CCSD(T)'s 128 (both electronic), so the main value is unsure.", "The reaction energy by ωB97M(2) lies 111 kJ/mol outside the range of ωB97M-V, PBE0-D3(BJ) and r²SCAN-D4. Either side may be wrong, as where one determinant describes a species badly.", "The methods disagree on the spin of CoCp(C2Me2): the broken-symmetry singlet (a mixture of spins, with ⟨S²⟩ = 0.42 in ωB97M-V) is lower in r²SCAN-D4 and ωB97M(2). Every value is for the triplet."]}, "run_times": ["search over shapes, conformers and spins, with the learned potential OrbMol-v2, 3 runs (2 to 23 atoms): 11 to 506 s each on 4 vCPUs (AMD EPYC, Intel Xeon).", "PBE0-D3(BJ) relaxations and vibrations, in the DFT code, 2 runs (21 to 23 atoms): 1,641 to 2,440 s each on 8 vCPUs (AMD EPYC).", "single points in four functionals, with PBE0's charges and bond orders, in the DFT code, 5 runs (21 to 23 atoms): 619 to 1,497 s each on 8 vCPUs (AMD EPYC, Intel Xeon).", "PBE0-D3(BJ) relaxations and vibrations, in the DFT code (2 atoms): 6 s on 4 vCPUs (AMD EPYC).", "single points in four functionals, with PBE0's charges and bond orders, in the DFT code, 2 runs (2 atoms): 9 to 10 s each on 4 vCPUs (AMD EPYC).", "CCSD(T) in a triple-zeta basis, and MP2 in a quadruple-zeta one, in the DFT code (23 atoms): 51 s on one H100.", "CCSD(T) in a triple-zeta basis, and MP2 in a quadruple-zeta one, in the DFT code (21 atoms): 196 s on one H200.", "CCSD(T) in a triple-zeta basis, and MP2 in a quadruple-zeta one, in the DFT code (2 atoms): 3 s on 4 vCPUs (AMD EPYC).", "PBE0-D3(BJ) single points of the two unrelaxed fragments, in the DFT code (21 atoms): 31 s on 8 vCPUs (AMD EPYC).", "ωB97M-V relaxation and vibrations, in the DFT code, 2 runs (21 to 23 atoms): 518 to 1,237 s each on 16 vCPUs (AMD EPYC, Intel Xeon).", "ωB97M-V relaxation and vibrations, in the DFT code (2 atoms): 14 s on 4 vCPUs (AMD EPYC)."]}